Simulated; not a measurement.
{"conductor": "RuAl (CsCl type)", "boundary": "Σ5 (210)[001] symmetric tilt boundary", "disorientation_deg": 36.9, "guest": "S in place of Al", "series": ["The resistance that guests add to the Σ5 (210)[001] symmetric tilt boundary of RuAl (CsCl type)", "The resistance that S adds to conductors' grain boundaries"], "method": "Landauer transmission at zero bias between two semi-infinite perfect crystals, from plane-wave PAW DFT in our DFT code, in r²SCAN, PBEsol and LAK (the meta-GGA of Lebeda, Aschebrock and Kümmel), all on one structure. The junction's potential comes from a slab of 158 atoms, with about 15 Å or more of each crystal, k-points that span 38 Å or more, a Gaussian smearing of 0.1 eV and no search for lower electronic states. Each crystal's potential comes from a bulk run of its own. The plane waves fade out smoothly around 450 eV in r²SCAN, 360 eV in PBEsol and 570 eV in LAK. The conductance per area, G, is averaged over the electrons' energies at 300 K, with the atoms at rest, and is summed over 523 inequivalent k-points in r²SCAN, which the program refined. With G₁ and G₂ the perfect crystals' ballistic conductances, the specific resistance is 1/G − (1/G₁ + 1/G₂)/2, a formula that takes the arriving electrons' directions to be randomised. 1 fΩ m² is 10⁻¹⁵ Ω m². Those sizes and methods are of the cell with 2.51 guests per nm². The clean boundary has the same cutoffs, in its own repeat.", "structure_found_by": "The clean boundary is flat, ordered and at 0 K. 1,671 trials on interatomic potentials, ranked by the learned potential PET-MAD, proposed its forms, at the crystal's own composition. r²SCAN relaxed the best in a periodic bicrystal, whose boundaries are about 12 Å apart, and this is the lowest that ended soundly, or the simplest that ties with it. It was then set between two perfect crystals at r²SCAN's lattice, which were held at the offset of that bicrystal's grains, and r²SCAN relaxed the 24 Å between them again, in a slab with about 7 Å or more of each. At 0.84 guests per nm², a learned potential proposed the guest's sites, r²SCAN relaxed 7 of them, and the lowest sound one was taken. Each denser cell starts from that site in a smaller repeat, with no new search, so it needn't be the lowest form at its coverage, and whether it would form wasn't calculated. Every cell was relaxed as a bicrystal with guests at one of its two boundaries, whose grains could part and slide, and then between perfect crystals as the clean one was. The guests are an ordered array, and not a random one. The dilute guest had no moment over 0.1 μB, so no cell has spin.", "tests": "On 15 ordered grain boundaries in 11 conductors, 25 Å of each crystal in the slab changed the resistance by at most 0.5%. Relaxing a region about 10 Å thicker around each of those boundaries changed its resistance by at most 2%. As a second code, SIESTA with TBtrans repeated 200 of our smaller ordered boundaries in PBEsol, on the same structures and by the same formula. Of those, 95 had a guest, and 183 were drawn at random. It gave no result on 2 more. Our DFT code's whole resistance differed from SIESTA's by a median 1.3%, and by at most 20%. In seven null tests, in which the guest was the host's own atom in a shaken supercell, the resistance came within 1.5% of the clean boundary's, and our margin for a real change is twice that. Without the refined run, what the guests add in the main method moved by a median 0.2% of the clean boundary's resistance, and by at most 3%, in 51 cells of 19 cases. A null test at copper's coherent twin was then 3.6% off, so without that run the margin is 7% at a boundary that reflects under a tenth.", "lab_check": "We found no usable measurement of what a known amount of an impurity adds to a boundary's resistance. On elemental metals' clean boundaries this method missed its lab check, as in earlier studies, since real polycrystals resisted up to several times as much.", "the_dilute_site": {"about": "In r²SCAN, PBEsol and RPBE, on r²SCAN's structures, scaled to each method's lattice, at a fixed length and at 0 K. A negative energy favours the boundary over the guest's lowest such site in the bulk. In 20 tests, twice the area moved such an energy by about 0.04 eV on average (3 to 6% of the mean size), and by 0.2 eV at most. The lab check above isn't of these energies.", "sort": "in place of Al", "distance_from_the_boundary's_plane_A": 0.35, "segregation_energy_eV": {"r²SCAN": -1.03, "PBEsol": -1.0, "RPBE": -1.01}}, "by_coverage": [{"guests_per_nm2": 0.84, "guests'_spacing_along_their_rows_and_between_those_A": [8.9, 13.3], "doubts": ["Some of these results are doubtful; see the notes after them."], "results": {"r²SCAN": {"specific_resistance_fOhm_m2": 2.06, "conductance_per_fOhm_m2": 0.3565, "perfect_crystal's_ballistic_conductance_per_fOhm_m2": 1.34, "percent_of_channels_reflected": 73.3, "program's_estimate_of_the_k_sum's_error_in_the_conductance_percent": 0.8}, "PBEsol": {"specific_resistance_fOhm_m2": 1.93, "conductance_per_fOhm_m2": 0.3735, "perfect_crystal's_ballistic_conductance_per_fOhm_m2": 1.34, "percent_of_channels_reflected": 72.1, "program's_estimate_of_the_k_sum's_error_in_the_conductance_percent": 0.9}, "LAK": {"specific_resistance_fOhm_m2": 2.22, "conductance_per_fOhm_m2": 0.3368, "perfect_crystal's_ballistic_conductance_per_fOhm_m2": 1.33, "percent_of_channels_reflected": 74.6, "program's_estimate_of_the_k_sum's_error_in_the_conductance_percent": 0.8}}, "clean_boundary's_specific_resistance_fOhm_m2": {"r²SCAN": 1.81, "PBEsol": 1.7, "LAK": 1.95}, "added_resistance_fOhm_m2": {"r²SCAN": 0.25, "PBEsol": 0.23, "LAK": 0.27}, "added_as_percent_of_the_clean": {"r²SCAN": 14, "PBEsol": 14, "LAK": 14}, "agreement": "All 3 methods with a value have it raise the resistance, by 14%.", "in_r²SCAN": {"guest's_neighbours_within_1.25_times_its_shortest_bonds_A": {"Ru": [2.29, 2.29, 2.29, 2.3, 2.31, 2.31], "Al": [2.7, 2.8]}, "widening_over_the_clean_boundary_A": -0.01, "grains'_slide_from_the_start_A": 0.0, "largest_change_in_a_distance_under_3.5_A_from_the_start_A": 0.02, "guest's_Bader_charge_e": "left out, as the program doubted its basins"}, "notes_on_the_results": {"doubts": ["In r²SCAN and PBEsol and LAK this cell or the clean one lacks the second, refined self-consistent run, so their difference is less sure.", "In the transmission's longer slab r²SCAN leaves a force of 0.16 eV/Å on a relaxed atom."]}}, {"guests_per_nm2": 2.51, "guests'_spacing_along_their_rows_and_between_those_A": [3.0, 13.4], "doubts": ["Some of these results are doubtful; see the notes after them."], "results": {"r²SCAN": {"specific_resistance_fOhm_m2": 2.52, "conductance_per_fOhm_m2": 0.3063, "perfect_crystal's_ballistic_conductance_per_fOhm_m2": 1.34, "percent_of_channels_reflected": 77.1, "program's_estimate_of_the_k_sum's_error_in_the_conductance_percent": 0.8}, "PBEsol": {"specific_resistance_fOhm_m2": 2.36, "conductance_per_fOhm_m2": 0.322, "perfect_crystal's_ballistic_conductance_per_fOhm_m2": 1.34, "percent_of_channels_reflected": 76.0, "program's_estimate_of_the_k_sum's_error_in_the_conductance_percent": 0.8}, "LAK": {"specific_resistance_fOhm_m2": 2.73, "conductance_per_fOhm_m2": 0.2869, "perfect_crystal's_ballistic_conductance_per_fOhm_m2": 1.33, "percent_of_channels_reflected": 78.4, "program's_estimate_of_the_k_sum's_error_in_the_conductance_percent": 0.8}}, "clean_boundary's_specific_resistance_fOhm_m2": {"r²SCAN": 1.81, "PBEsol": 1.7, "LAK": 1.95}, "added_resistance_fOhm_m2": {"r²SCAN": 0.71, "PBEsol": 0.66, "LAK": 0.79}, "added_as_percent_of_the_clean": {"r²SCAN": 39, "PBEsol": 39, "LAK": 40}, "agreement": "All 3 methods with a value have it raise the resistance, by 39% to 40%.", "in_r²SCAN": {"guest's_neighbours_within_1.25_times_its_shortest_bonds_A": {"Ru": [2.28, 2.28, 2.28, 2.28, 2.3, 2.3], "Al": [2.74, 2.84]}, "widening_over_the_clean_boundary_A": 0.0, "grains'_slide_from_the_start_A": 0.03, "largest_change_in_a_distance_under_3.5_A_from_the_start_A": 0.19, "guest's_Bader_charge_e": "left out, as the program doubted its basins"}, "notes_on_the_results": {"doubts": ["In r²SCAN and PBEsol and LAK this cell or the clean one lacks the second, refined self-consistent run, so their difference is less sure.", "In the transmission's longer slab r²SCAN leaves a force of 0.16 eV/Å on a relaxed atom."]}}], "the_boundary": {"about": "In r²SCAN, for the clean boundary in the periodic bicrystal. A bond joins unlike atoms within 3.23 Å. An atom is disturbed if its neighbours lie, as a root mean square, over a tenth of the shortest bond from their places in either grain.", "lattice_constants_A": [2.983, 2.983, 2.983], "energy_J_m2": 1.198, "excess_volume_A3_per_A2": 0.22, "repeat's_area_A2": 39.8, "the_boundary's_plane_is": "no mirror or glide plane", "disturbed_atoms_per_nm2": 40.2, "net_bonds_missing_per_nm2": 15.1, "shortest_distances_A": {"bicrystal": {"Al–Al": 2.62, "Al–Ru": 2.42, "Ru–Ru": 2.56}, "bulk": {"Al–Al": 2.98, "Al–Ru": 2.58, "Ru–Ru": 2.98}}}, "structure_at_2.51_guests_per_nm2": {"guest's_place_among_the_atoms_between_counted_from_0": 36, "repeat_in_the_plane_A": [[2.983, 0.0, 0.0], [0.0, 13.3405, 0.0]], "lower_crystal": {"fills_the_heights_below_A": -0.251, "vectors_A": [[2.983, 0.0, 0.0], [0.0, 6.6703, 0.0], [0.0, -2.6681, 1.3341]], "atoms_A": [["Ru", 0.001, 6.482, 6.086], ["Al", 1.493, 5.815, 8.087]]}, "atoms_between_A": [["Al", 1.493, 8.484, 0.078], ["Al", 1.493, 1.81, 0.082], ["Ru", 0.001, 3.811, 0.741], ["Ru", 0.001, 10.484, 0.748], ["Al", 1.493, 5.817, 1.414], ["Al", 1.493, 12.478, 1.427], ["Ru", 0.001, 1.138, 2.083], ["Ru", 0.001, 7.824, 2.076], ["Al", 1.493, 3.149, 2.738], ["Al", 1.493, 9.823, 2.75], ["Ru", 0.001, 11.816, 3.443], ["Ru", 0.001, 5.154, 3.411], ["Al", 1.493, 0.475, 4.099], ["Al", 1.493, 7.172, 4.066], ["Ru", 0.001, 9.18, 4.757], ["Ru", 0.001, 2.485, 4.732], ["Al", 1.493, 11.143, 5.494], ["Al", 1.493, 4.482, 5.414], ["Ru", 0.001, 6.514, 6.051], ["Ru", 0.001, 13.143, 6.104], ["Al", 1.493, 1.814, 6.719], ["Al", 1.493, 8.512, 6.726], ["Ru", 0.001, 3.791, 7.417], ["Ru", 0.001, 10.457, 7.552], ["Al", 1.493, 5.793, 7.956], ["Al", 1.493, 12.465, 8.08], ["Ru", 0.001, 1.135, 8.742], ["Ru", 0.001, 7.748, 8.786], ["Al", 1.493, 3.103, 9.416], ["Al", 1.493, 9.678, 9.499], ["Ru", 0.001, 5.188, 9.959], ["Ru", 0.001, 11.803, 10.316], ["Al", 1.493, 0.631, 10.582], ["Ru", 1.493, 7.145, 10.79], ["Ru", 0.001, 2.473, 11.742], ["Al", 1.493, 4.541, 11.802], ["S", 1.493, 11.169, 11.917], ["Ru", 0.001, 9.462, 12.147], ["Al", 1.493, 0.904, 13.155], ["Al", 1.493, 7.49, 13.191], ["Ru", 0.001, 12.075, 13.413], ["Ru", 0.001, 5.425, 13.551], ["Al", 1.493, 3.46, 14.323], ["Al", 1.493, 10.067, 14.421], ["Ru", 0.001, 1.473, 14.963], ["Ru", 0.001, 8.131, 15.022], ["Al", 1.493, 6.107, 15.647], ["Al", 1.493, 12.823, 15.662], ["Ru", 0.001, 10.854, 16.284], ["Ru", 0.001, 4.145, 16.29], ["Al", 1.493, 8.848, 17.016], ["Al", 1.493, 2.171, 16.991], ["Ru", 0.001, 6.831, 17.644], ["Ru", 0.001, 0.174, 17.64], ["Al", 1.493, 4.831, 18.294], ["Al", 1.493, 11.515, 18.302], ["Ru", 0.001, 9.52, 18.987], ["Ru", 0.001, 2.842, 18.984], ["Al", 1.493, 7.505, 19.642], ["Al", 1.493, 0.832, 19.643], ["Ru", 0.001, 12.172, 20.313], ["Ru", 0.001, 5.498, 20.311], ["Al", 1.493, 10.172, 20.992], ["Al", 1.493, 3.499, 20.99], ["Ru", 0.002, 1.494, 21.648], ["Ru", 0.002, 8.165, 21.646], ["Al", 1.493, 12.83, 22.312], ["Al", 1.493, 6.162, 22.31], ["Ru", 0.002, 4.16, 22.995], ["Ru", 0.002, 10.83, 22.997]], "upper_crystal": {"fills_the_heights_above_A": 23.314, "vectors_A": [[-2.983, 0.0, 0.0], [0.0, -6.6703, 0.0], [0.0, 2.6681, 1.3341]], "atoms_A": [["Ru", 2.985, 1.498, 14.976], ["Al", 1.493, 2.165, 16.977]]}}, "run_times": ["r²SCAN relaxation between two leads, in our DFT code (110 atoms): 31 s on one H200.", "r²SCAN relaxation of a bicrystal and its third vector, in our DFT code, 2 runs (204 atoms): 55 to 278 s each on 32 vCPUs (AMD EPYC, AMD EPYC 9755).", "r²SCAN relaxation between two leads, in our DFT code, 2 runs (110 to 330 atoms): 321 to 1,030 s each on 32 vCPUs (Intel Xeon).", "r²SCAN transmission in our DFT code (474 atoms): 586 s on one H100.", "PBEsol transmission in our DFT code (474 atoms): 491 s on one H100.", "LAK transmission in our DFT code (474 atoms): 1,393 s on one H100.", "r²SCAN transmission in our DFT code, 2 runs (158 atoms): 1,263 to 1,518 s each on 32 vCPUs (AMD EPYC, Intel Xeon).", "PBEsol transmission in our DFT code, 2 runs (158 atoms): 1,074 to 1,412 s each on 32 vCPUs (AMD EPYC, AMD EPYC 9755).", "LAK transmission in our DFT code, 2 runs (158 atoms): 971 to 2,903 s each on 32 vCPUs (AMD EPYC, AMD EPYC 9755).", "r²SCAN relaxation of a bicrystal and its third vector, in our DFT code, 2 runs (68 atoms): 97 to 99 s each on 16 vCPUs (Intel Xeon 6975P-C, Intel Xeon Platinum 8488C)."]}